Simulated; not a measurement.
{"formula": "HfGeSe3", "space_group": "Pnma", "property": "orbital make-up of the electronic states", "method": {"name": "r²SCAN+rVV10, with Löwdin's projections of the states", "program": "our DFT code", "known_error": "In our tests on 61 crystals, our DFT code and VASP agreed within 0.05 eV on a centre and 1 point on a share nine times in ten, but another choice of orbitals often changes a share by 10 to 60% of itself, and typically moves a centre by 0.1 eV, or by 0.3 for an early metal's d and 0.7 for a metal's p."}, "notes": ["Our DFT code projects the states on free atoms' orbitals, made orthogonal by Löwdin's method, and our own script averages over energy, so counts and shares are approximate.", "A shell's centre is the mean energy of the middle 80% of its filled states, over all its element's atoms, and its marks are the means around their 10% and 90% points. Its count includes its share of the bonds, so a formally empty shell has one too.", "Energies are from the valence-band top, and states are counted down to −17 eV. A shell may have gaps between its marks, so its centre is a mean and needn't be a level. Weight in a distant band can pull a mark far out, and the centre too.", "The shares of the highest filled and the lowest empty state are means over any states that are degenerate with them. Those within 0.3 eV can differ, since a flatter band nearby can outweigh that state.", "The rest of the states lies in shells that aren't named, such as most elements' outer s, or in no orbital, as between the atoms. Most metals' empty p shells aren't projected on, so their neighbours' counts and shares take in part of that weight.", "These states are calculated without spin–orbit coupling, which would split Hf 5d and Se 4p."], "caution": "The crystal's structure or ground state is in some doubt; see the notes after the results.", "structure": {"cell": {"a": 9.714, "b": 3.744, "c": 14.292}, "sites": [["Hf", "4c", 0.1556, 0.25, 0.0486], ["Ge", "4c", 0.0695, 0.25, 0.6546], ["Se", "4c", 0.0158, 0.25, 0.8875], ["Se", "4c", 0.1714, 0.25, 0.4872], ["Se", "4c", 0.2746, 0.25, 0.2151]], "relaxed_in": "r²SCAN+rVV10", "starting_structure": "a calculated one from the Alexandria database"}, "values": {"filled_shells": {"Hf 5d": {"electrons_per_atom": 2.7, "centre_eV": null, "lower_mark_eV": null, "upper_mark_eV": -1.5}, "Ge 4s": {"electrons_per_atom": 1.8, "centre_eV": -6.63, "lower_mark_eV": -11.0, "upper_mark_eV": -1.1}, "Ge 4p": {"electrons_per_atom": 1.9, "centre_eV": null, "lower_mark_eV": null, "upper_mark_eV": -1.1}, "Se 4p": {"electrons_per_atom": 4.5, "centre_eV": -2.73, "lower_mark_eV": -5.0, "upper_mark_eV": -1.0}}, "shares_within_0.3_eV_of_the_valence_band_top_percent": {"Se 4p": 74, "Ge 4s": 10, "Ge 4p": 10, "Hf 5d": 4, "the rest": 2}, "shares_within_0.3_eV_of_the_conduction_band_bottom_percent": {"Hf 5d": 72, "Se 4p": 17, "Ge 4p": 2, "Ge 4s": 1, "the rest": 8}, "shares_of_the_highest_filled_state_percent": {"Se 4p": 73, "Ge 4s": 12, "Ge 4p": 11, "Hf 5d": 3, "the rest": 2}, "shares_of_the_lowest_empty_state_percent": {"Hf 5d": 69, "Se 4p": 17, "Ge 4p": 3, "Ge 4s": 1, "the rest": 10}}, "ground_state": {"method": "r²SCAN+rVV10", "program": "our DFT code", "energy_above_hull_meV_per_atom": 14, "magnetic_order": "none"}, "notes_on_the_results": {"notes": ["Part of Hf 5d lies far down, among the s bands, which pull its lower mark down to −11.2 eV, and can pull its centre too, which comes out at −3.66 eV, so neither is given as a value.", "Part of Ge 4p lies far down, among the s bands, which pull its lower mark down to −11.9 eV, and can pull its centre too, which comes out at −3.71 eV, so neither is given as a value.", "The remaining notes are on the crystal's structure and ground state.", "At its size, the gap in r²SCAN+rVV10 is typically 20 to 40% too narrow, by our tests, and can be under half the real one."]}, "run_times": {"this_property": ["Our DFT code, r²SCAN+rVV10 single point with density of states (20 atoms, 72 k-points, 360-point k-mesh for the density of states): 86 s on 16 vCPUs (AMD EPYC)."]}}